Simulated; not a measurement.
{"formula": "KVOCl4", "space_group": "C2", "property": "electric field gradients and quadrupole couplings", "method": {"name": "r²SCAN+rVV10", "program": "dft", "known_error": "In our tests on 74 crystals, 83 quadrupole couplings of various elements lay typically 10% from the measured ones, and within 25% four times in five, though small ones can be far off."}, "notes": ["The gradients are for atoms at rest. Vzz is the tensor's principal value of largest size. A coupling is the size of eQVzz/h, for the isotope's tabulated quadrupole moment Q (Stone, IAEA, INDC(NDS)-0833, 2021). A site's number counts its element's sites in the structure's order.", "The remaining notes are on the crystal's structure and ground state.", "The gap of a halide in r²SCAN+rVV10 is typically 25 to 35% too narrow, by our tests."], "caution": "The crystal's structure or ground state is in some doubt; see the notes after the results.", "structure": {"cell": {"a": 11.63, "b": 4.142, "c": 6.897, "beta": 108.37}, "sites": [["K", "2a", 0, 0, 0], ["V", "2b", 0, 0.4063, 0.5], ["O", "2b", 0, 0.026, 0.5], ["Cl", "4c", 0.1393, 0.5072, 0.3409], ["Cl", "4c", 0.147, 0.5054, 0.8042]], "relaxed_in": "r²SCAN+rVV10", "starting_structure": "a calculated one from the Alexandria database"}, "values": {"sites": {"K": {"Vzz_1e21_V_per_m2": 0.35, "asymmetry": 0.07, "isotope": "39K", "quadrupole_coupling_size_MHz": 0.504, "highest_NQR_line_MHz": 0.252}, "V": {"Vzz_1e21_V_per_m2": -2.18, "asymmetry": 0.66, "isotope": "51V", "quadrupole_coupling_size_MHz": 2.74, "highest_NQR_line_MHz": 0.56}, "O": {"Vzz_1e21_V_per_m2": -1.16, "asymmetry": 0.51, "isotope": "17O", "quadrupole_coupling_size_MHz": 0.721, "highest_NQR_line_MHz": 0.207}, "Cl1": {"Vzz_1e21_V_per_m2": 12.6, "asymmetry": 0.19, "Vzz_axis": "towards a neighbouring V", "isotope": "35Cl", "quadrupole_coupling_size_MHz": 24.9, "highest_NQR_line_MHz": 12.5}, "Cl2": {"Vzz_1e21_V_per_m2": 13.2, "asymmetry": 0.1, "Vzz_axis": "towards a neighbouring V", "isotope": "35Cl", "quadrupole_coupling_size_MHz": 26.1, "highest_NQR_line_MHz": 13.1}}}, "ground_state": {"method": "r²SCAN+rVV10", "program": "dft", "energy_above_hull_meV_per_atom": 0, "magnetic_order": "none"}, "notes_on_the_results": {"notes": ["By Löwdin's projections, Cl1's p orbital along the axis of Vzz holds 1.66 electrons, and the two across it 1.88 each on average; Cl2's p orbital along the axis of Vzz holds 1.66 electrons, and the two across it 1.89 each on average. These counts move charge from anions to cations, so they compare only between sites with like neighbours, and to about 0.03 electron. In our tests such counts followed large changes of a gradient, but not always those of about 10%.", "The remaining notes are on the crystal's structure and ground state.", "The crystal's strongest bonds, judged by their lengths, formed layers before its relaxation, and now form a three-dimensional network."]}, "run_times": {"this_property": ["r²SCAN+rVV10 single point with electric field gradients (7 atoms, 240 k-points): 34 s on 4 vCPUs (Intel Xeon).", "r²SCAN+rVV10 single point (7 atoms, 240 k-points): 68 s on 4 vCPUs (Intel Xeon).", "Together these used 6.8 vCPU-minutes."]}}